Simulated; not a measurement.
{"formula": "K6Si2O7", "space_group": "P2_1/c", "property": "dielectric response", "method": {"name": "r²SCAN perturbation theory, at 0 K", "program": "dft", "known_error": "In our tests against measurements, in r²SCAN, electronic permittivities of main-group and closed-shell compounds were typically 4% too high (65 crystals), and static ones under 20 were 4% off (85, mostly measured at room temperature)."}, "notes": ["The indices and the reflectance, at normal incidence, hold well below the gap and above the vibrations, and the polarisability is by Clausius and Mossotti's relation. A single permittivity is a mean over directions, and the single index and the reflectance follow from the mean electronic permittivity. The principal indices are listed lowest first, and the birefringence is their spread.", "Tensors have x along a and y in the plane of a and b, and a Born tensor is that of the atom at its site's listed position, with a row for each direction of the field. An element's sites are numbered in the structure's order.", "The listed frequencies are harmonic, at Γ and transverse, with each degenerate set given once. Stability away from Γ wasn't calculated.", "The remaining notes are on the crystal's structure and ground state.", "The gap in r²SCAN is typically 20 to 30% too narrow, by our tests."], "structure": {"cell": {"a": 6.436, "b": 8.87, "c": 10.855, "beta": 124.88}, "sites": [["K", "4e", 0.1028, 0.2179, 0.2224], ["K", "4e", 0.2931, 0.5262, 0.0454], ["K", "4e", 0.4708, 0.149, 0.0857], ["Si", "4e", 0.174, 0.636, 0.6263], ["O", "2a", 0, 0, 0], ["O", "4e", 0.0054, 0.2147, 0.4346], ["O", "4e", 0.2391, 0.5818, 0.7878], ["O", "4e", 0.4279, 0.6589, 0.6287]], "relaxed_in": "r²SCAN", "starting_structure": "a measured one from the Crystallography Open Database"}, "values": {"static_permittivity": 6.98, "electronic_permittivity": 2.44, "ionic_permittivity": 4.54, "refractive_index": 1.56, "principal_refractive_indices": [1.561, 1.563, 1.566], "birefringence": 0.005, "reflectance_below_the_gap": 0.048, "electronic_polarisability_Å3_per_formula_unit": 19.7, "static_permittivity_tensor": [[6.29, 0, -0.24], [0, 6.87, 0], [-0.24, 0, 7.78]], "electronic_permittivity_tensor": [[2.44, 0, 0.01], [0, 2.44, 0], [0.01, 0, 2.45]], "born_charges_e": [{"site": "K1", "mean": 1.13, "tensor": [[1.15, -0.07, -0.05], [-0.09, 1.09, 0.07], [-0.08, 0.07, 1.14]]}, {"site": "K2", "mean": 1.15, "tensor": [[1.08, -0.02, 0.02], [-0.03, 1.23, 0.01], [0.02, -0.01, 1.13]]}, {"site": "K3", "mean": 1.15, "tensor": [[1.21, 0.08, 0.01], [0.08, 1.13, 0.05], [0.03, 0.05, 1.09]]}, {"site": "Si", "mean": 2.75, "tensor": [[2.67, 0.06, 0.04], [0.05, 2.77, 0.14], [0.05, 0.15, 2.81]]}, {"site": "O1", "mean": -1.9, "tensor": [[-1.21, 0.31, -0.33], [0.31, -2.36, 1.04], [-0.36, 1.02, -2.15]]}, {"site": "O2", "mean": -1.75, "tensor": [[-1.71, 0.27, -0.13], [0.34, -1.99, 0.28], [-0.11, 0.18, -1.54]]}, {"site": "O3", "mean": -1.74, "tensor": [[-1.53, -0.06, 0.23], [-0.04, -1.56, 0.18], [0.3, 0.24, -2.12]]}, {"site": "O4", "mean": -1.74, "tensor": [[-2.28, -0.12, 0.04], [-0.15, -1.5, -0.03], [-0.04, -0.02, -1.44]]}], "infrared_active_frequencies_cm-1": [37, 80, 84, 89, 100, 107, 108, 112, 116, 120, 126, 129, 132, 142, 144, 150, 157, 163, 167, 168, 173, 181, 188, 197, 206, 216, 230, 359, 360, 362, 369, 479, 480, 487, 498, 505, 507, 810, 810, 914, 920, 930, 934, 960, 960], "permittivity_that_each_adds": [0.01, 0.03, 0.04, 0.09, 0.05, 0.03, 0.0, 0.03, 0.25, 0.02, 0.8, 0.01, 0.1, 0.04, 0.34, 0.03, 0.09, 0.38, 0.31, 0.04, 0.02, 0.22, 0.01, 0.23, 0.41, 0.22, 0.15, 0.0, 0.01, 0.0, 0.0, 0.09, 0.1, 0.04, 0.01, 0.0, 0.01, 0.03, 0.03, 0.1, 0.02, 0.04, 0.07, 0.01, 0.03], "other_optical_frequencies_cm-1": [72, 83, 91, 99, 101, 104, 117, 121, 129, 130, 136, 137, 139, 147, 153, 157, 162, 164, 173, 186, 192, 197, 209, 221, 284, 295, 299, 311, 312, 323, 453, 457, 471, 473, 606, 617, 870, 872, 920, 925, 927, 969], "highest_polar_longitudinal_frequency_cm-1": 998}, "ground_state": {"method": "r²SCAN", "program": "dft", "energy_above_hull_meV_per_atom": 0, "magnetic_order": "none"}, "notes_on_the_results": {"notes": ["Of the 4.54 that the ions add to the mean permittivity, 0.80 comes from the vibration at 126 cm⁻¹ (kinetic energy 68% K and 26% O), 0.41 from that at 206 cm⁻¹ (60% K and 31% O) and 0.38 from that at 163 cm⁻¹ (72% K and 22% O). The lowest vibration that adds 0.1 or more is at 116 cm⁻¹ (68% K and 27% O), and adds 0.25. The polar vibrations' mean frequency, weighted by what each adds and taken over inverse squares, is 157 cm⁻¹. That leaves out those under 89 cm⁻¹, which together add only 0.07.", "The lowest optical vibration's kinetic energy is 52% O and 47% K, and the highest one's 54% O and 46% Si.", "The structure's symmetry forbids piezoelectricity."]}, "run_times": {"this_property": ["r²SCAN DFPT Γ-point phonons, permittivity and Born charges with their ground state (30 atoms, 24 k-points, further k-points of its own for the field's response): 84 s on 16 vCPUs (AMD EPYC)."]}}